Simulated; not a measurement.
{"formula": "LaRh3P2", "space_group": "C2/m", "property": "electric field gradients and quadrupole couplings", "method": {"name": "r²SCAN", "program": "dft", "known_error": "In our tests on 74 crystals, 83 quadrupole couplings of various elements lay typically 10% from the measured ones, and within 25% four times in five, though small ones can be far off."}, "notes": ["The gradients are for atoms at rest. Vzz is the tensor's principal value of largest size. A coupling is the size of eQVzz/h, for the isotope's tabulated quadrupole moment Q (Stone, IAEA, INDC(NDS)-0833, 2021). A site's number counts its element's sites in the structure's order."], "caution": "Some of these results are doubtful; see the notes after them.", "values": {"sites": {"La1": {"Vzz_1e21_V_per_m2": -11.8, "asymmetry": 0.04, "Vzz_axis": "at 43° to its shortest bond (to P)", "isotope": "139La", "quadrupole_coupling_size_MHz": 58.8, "highest_NQR_line_MHz": 12.6}, "La2": {"Vzz_1e21_V_per_m2": -4.93, "asymmetry": 0.58, "Vzz_axis": "along a (towards a neighbouring Rh)", "isotope": "139La", "quadrupole_coupling_size_MHz": 24.6, "highest_NQR_line_MHz": 5.07}, "Rh1": {"Vzz_1e21_V_per_m2": 4.26, "asymmetry": 0.7}, "Rh2": {"Vzz_1e21_V_per_m2": -3.48, "asymmetry": 0.55}, "Rh3": {"Vzz_1e21_V_per_m2": -3.22, "asymmetry": 0.29}, "Rh4": {"Vzz_1e21_V_per_m2": -1.27, "asymmetry": 0.21}, "Rh5": {"Vzz_1e21_V_per_m2": -5.07, "asymmetry": 0.23}, "P1": {"Vzz_1e21_V_per_m2": -2.14, "asymmetry": 0.09}, "P2": {"Vzz_1e21_V_per_m2": 2.18, "asymmetry": 0.84}, "P3": {"Vzz_1e21_V_per_m2": -1.76, "asymmetry": 0.47}}}, "structure": {"cell": {"a": 16.008, "b": 3.929, "c": 9.744, "beta": 107.51}, "sites": [["La", "2a", 0, 0, 0], ["La", "4i", 0.1543, 0, 0.6961], ["Rh", "2d", 0, 0.5, 0.5], ["Rh", "4i", 0.0466, 0, 0.3311], ["Rh", "4i", 0.2236, 0, 0.3962], ["Rh", "4i", 0.3226, 0, 0.0448], ["Rh", "4i", 0.3682, 0, 0.7902], ["P", "4i", 0.1991, 0, 0.1308], ["P", "4i", 0.362, 0, 0.5522], ["P", "4i", 0.4654, 0, 0.2269]], "relaxed_in": "r²SCAN", "starting_structure": "a calculated one from the Alexandria database"}, "ground_state": {"method": "r²SCAN", "program": "dft", "energy_above_hull_meV_per_atom": 27, "magnetic_order": "none"}, "notes_on_the_results": {"notes": ["At Rh1, Rh2, Rh3, Rh4, Rh5, P1, P2 and P3, a coarser mesh of k-points may change the gradient by up to a quarter, or by 0.04 × 10²¹ V/m² where it is small.", "Where the asymmetry is near 1, Vzz's sign and axis say little."]}, "run_times": {"this_property": ["r²SCAN single point with electric field gradients, 2 runs (18 atoms): 29 s (375 k-points) and 49 s (768 k-points) on 16 vCPUs (AMD EPYC)."]}}